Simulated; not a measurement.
{"material": "amorphous Si₃N₄ on monolayer WS₂", "family": "amorphous insulators on monolayer channels", "design": {"channel": "WS2", "host": "Si", "guest": "Si", "share": 0.3, "nitrogen": 1}, "what": "one periodic stack of amorphous Si₃N₄ and monolayer WS₂, with two interfaces", "formula": "W12H8N88S24Si64", "method": "A stack is periodic, with one perfect trigonal prismatic sheet of 12 formula units between the two faces of a film of the insulator. The film was melted and quenched alone by the learned potential PET-MAD, with every mass set to 25 u, and four hydrogens on each face, which extra anions balance (two H₂O in an oxide). Restraints kept it within 21 Å, the anions apart, and each hydrogen on an anion near its face. That potential, with D3's dispersion, laid the sheet on the film and set the stack's height. Then r²SCAN+rVV10 relaxed its atoms for up to about eight steps at Γ, and r²SCAN at one other k-point lined up the sheet and the film's middle by the potentials at their atoms. The insulator's edges are medians over 4 cells of the glass alone, which PET-MAD quenched and r²SCAN relaxed. They are from PBE0 with 1/ε∞ of exact exchange, in one snapshot of PET-MAD's zero-point and 300 K vibrations. The sheet is cut from the 2H crystal, as r²SCAN+rVV10 relaxes that. Its edges are the free sheet's in HSE06, each moved as spin–orbit coupling moves r²SCAN's. The code is our DFT code, but for the crystal, the spin–orbit shifts and the glass's ε∞, which are VASP's.", "check_against_measurements": {"summary": "This method failed its check, against 20 barriers for holes by photoemission on MoS₂ and WS₂ of one or more layers. A change of insulator was 1.31 eV off (root mean square), where 0.5 was allowed and predicting no change gives 1.28. The values were 1.0 eV off, and the worst, one each of TiO₂ and ZnO, 2.5 eV. Three changes of channel on silica were 0.95 eV off, against 0.57. Six conduction edges by internal photoemission were from 0.4 eV too low to 1.4 eV too high. These figures are from before hydrogen was tethered to the anions in the melt. The channel's gap, which the barrier for electrons subtracts, is unchecked, as are the density, the permittivity and the bonds.", "properties": {}}, "caveats": ["The barriers rest on the dipoles of the film's faces, which the potential and the assumed amount of hydrogen set, and the standard errors leave that out. The potential feels no long-range field, and nothing keeps a film unpolarised. So a stack's barriers are for the film's middle, between faces whose own can differ by 2 eV. An insulator that is grown on a sheet may meet it quite differently, and its screening of the sheet's gap isn't included.", "A stack has a gap if r²SCAN gives it over 0.3 eV at its one k-point. The others are averaged in, and the mean is unsound if they are the majority.", "By our own rule, a cell is partly crystallised if its cations' strongest Bragg peak is over half a perfect crystal's. Glassy ones have 0.15 to 0.4 of it, and some lie between.", "The hybrid's gaps of these glasses can miss those of real films by about 2 eV either way. Silica's is 9.9 eV against a measured 8.9 (Afanas'ev and Stesmans, 2000).", "The quick quench leaves defects in some films, such as molecules of water, or silicon with under four anions."], "this_stack": {"electron_barrier_ev": 0.75, "hole_barrier_ev": 1.815, "r2scan_gap_at_one_k_point_ev": 0.017}, "mean_of_all_stacks": {"electron_barrier_ev": 1.307, "hole_barrier_ev": 1.258, "percent_with_a_gap": 62.5}, "partly_crystallised": false, "strongest_bragg_peak_of_the_cations": 0.189, "closest_pair_across_without_hydrogen": {"atoms": "S–N", "angstrom": 3.01}, "hydrogens_on_no_anion": 0, "oxygens_with_two_or_more_hydrogens": 0, "silicons_with_under_four_anions": 3, "quench_ps": 14.4, "structure_from_learned_potential": {"lattice_angstrom": [[10.97, 0.0, 0.0], [-5.485, 9.5, 0.0], [0.0, 0.0, 26.744]], "sites_fractional": [["W", 0.1486, 0.6621, 0.0556], ["S", 0.8163, 0.3269, 0.9958], ["S", 0.8137, 0.3245, 0.1116], ["W", 0.3157, 0.9942, 0.0547], ["S", 0.9832, 0.661, 0.9962], ["S", 0.9809, 0.6606, 0.1132], ["W", 0.1484, 0.1602, 0.0549], ["S", 0.8154, 0.8266, 0.996], ["S", 0.8156, 0.8263, 0.1132], ["W", 0.3156, 0.4938, 0.0562], ["S", 0.9823, 0.1606, 0.9964], ["S", 0.982, 0.1602, 0.1137], ["W", 0.4817, 0.8264, 0.0553], ["S", 0.1477, 0.4952, 0.9988], ["S", 0.1473, 0.4938, 0.1142], ["W", 0.4827, 0.3273, 0.0548], ["S", 0.1488, 0.9942, 0.996], ["S", 0.1489, 0.9937, 0.1131], ["W", 0.6486, 0.6598, 0.0546], ["S", 0.3151, 0.3276, 0.997], ["S", 0.3159, 0.3262, 0.1138], ["W", 0.8164, 0.9935, 0.0549], ["S", 0.4803, 0.6593, 0.9969], ["S", 0.4834, 0.661, 0.1138], ["W", 0.6479, 0.1595, 0.0541], ["S", 0.3154, 0.8266, 0.9966], ["S", 0.3163, 0.8289, 0.1136], ["W", 0.8153, 0.4938, 0.0542], ["S", 0.4818, 0.1607, 0.9959], ["S", 0.4829, 0.161, 0.1131], ["W", 0.9822, 0.827, 0.0545], ["S", 0.6485, 0.4939, 0.9957], ["S", 0.6493, 0.4935, 0.113], ["W", 0.9815, 0.3256, 0.0551], ["S", 0.649, 0.9914, 0.9971], ["S", 0.6494, 0.9947, 0.1132], ["Si", 0.1028, 0.098, 0.3292], ["Si", 0.3063, 0.391, 0.3218], ["N", 0.3774, 0.9693, 0.3792], ["Si", 0.9376, 0.0088, 0.8465], ["N", 0.8088, 0.4543, 0.2092], ["N", 0.0577, 0.2037, 0.5293], ["N", 0.9702, 0.7059, 0.2927], ["N", 0.4671, 0.4674, 0.748], ["Si", 0.661, 0.055, 0.829], ["N", 0.2834, 0.0538, 0.6306], ["Si", 0.9009, 0.5603, 0.7451], ["Si", 0.2571, 0.0761, 0.5686], ["Si", 0.1613, 0.5103, 0.8497], ["N", 0.5836, 0.2484, 0.6423], ["Si", 0.6756, 0.9563, 0.6283], ["Si", 0.4676, 0.6772, 0.3771], ["N", 0.9791, 0.4798, 0.7763], ["N", 0.5717, 0.7986, 0.3366], ["N", 0.0303, 0.7006, 0.5276], ["Si", 0.2337, 0.32, 0.5274], ["N", 0.1854, 0.3648, 0.2701], ["Si", 0.4066, 0.5384, 0.8574], ["N", 0.2567, 0.7972, 0.6592], ["Si", 0.1642, 0.2652, 0.425], ["N", 0.7079, 0.0861, 0.3591], ["N", 0.805, 0.8479, 0.3847], ["N", 0.8021, 0.7158, 0.5468], ["Si", 0.397, 0.7633, 0.7836], ["N", 0.8306, 0.1081, 0.6101], ["Si", 0.1383, 0.4809, 0.3746], ["N", 0.1047, 0.3503, 0.8165], ["Si", 0.5612, 0.1153, 0.3769], ["N", 0.9451, 0.6802, 0.7934], ["N", 0.7659, 0.4289, 0.8443], ["N", 0.2133, 0.2232, 0.7529], ["N", 0.9856, 0.9731, 0.7858], ["Si", 0.6441, 0.5675, 0.7405], ["N", 0.5983, 0.1805, 0.5427], ["N", 0.4022, 0.7451, 0.4254], ["Si", 0.1171, 0.6903, 0.3052], ["Si", 0.697, 0.7881, 0.8474], ["Si", 0.1792, 0.2882, 0.8596], ["N", 0.2577, 0.1079, 0.2961], ["N", 0.007, 0.3609, 0.338], ["N", 0.5538, 0.9607, 0.5004], ["Si", 0.6643, 0.2946, 0.5897], ["Si", 0.9069, 0.0981, 0.677], ["N", 0.0833, 0.3714, 0.4295], ["N", 0.0252, 0.0364, 0.6749], ["N", 0.0626, 0.5683, 0.875], ["N", 0.2543, 0.8519, 0.2935], ["N", 0.5715, 0.5109, 0.5885], ["N", 0.6242, 0.47, 0.4865], ["Si", 0.6955, 0.5352, 0.545], ["Si", 0.2536, 0.9757, 0.3335], ["N", 0.4832, 0.7263, 0.7322], ["N", 0.9198, 0.0668, 0.3245], ["Si", 0.285, 0.7938, 0.4022], ["Si", 0.7134, 0.3046, 0.2491], ["N", 0.2865, 0.464, 0.5642], ["N", 0.8496, 0.254, 0.2637], ["N", 0.3136, 0.3673, 0.4683], ["N", 0.6539, 0.1228, 0.8859], ["N", 0.3176, 0.9726, 0.5386], ["N", 0.964, 0.2181, 0.72], ["N", 0.1557, 0.6506, 0.3661], ["N", 0.0909, 0.5752, 0.6021], ["N", 0.4924, 0.9388, 0.8019], ["N", 0.6321, 0.2217, 0.4351], ["Si", 0.8642, 0.1939, 0.3246], ["N", 0.5647, 0.6573, 0.875], ["Si", 0.9759, 0.9122, 0.4065], ["Si", 0.3786, 0.3097, 0.7815], ["N", 0.6396, 0.7978, 0.6006], ["N", 0.6846, 0.6758, 0.6873], ["Si", 0.5083, 0.0868, 0.7684], ["Si", 0.0342, 0.3892, 0.2748], ["Si", 0.4968, 0.5204, 0.4673], ["N", 0.8292, 0.966, 0.5221], ["N", 0.1996, 0.2515, 0.3639], ["N", 0.5371, 0.2027, 0.2427], ["Si", 0.8974, 0.7991, 0.8017], ["N", 0.8362, 0.2177, 0.4994], ["Si", 0.4616, 0.7776, 0.4858], ["N", 0.1493, 0.93, 0.7179], ["Si", 0.3852, 0.5446, 0.7146], ["N", 0.054, 0.0718, 0.4435], ["Si", 0.4495, 0.0872, 0.6532], ["Si", 0.6656, 0.8018, 0.7228], ["Si", 0.0849, 0.6855, 0.6444], ["Si", 0.9706, 0.5289, 0.5556], ["N", 0.081, 0.9739, 0.5458], ["N", 0.7208, 0.4657, 0.7458], ["N", 0.0107, 0.5981, 0.6963], ["Si", 0.9917, 0.6672, 0.4586], ["N", 0.2459, 0.7446, 0.7572], ["N", 0.4821, 0.2298, 0.7857], ["Si", 0.0971, 0.0505, 0.7377], ["N", 0.0936, 0.9493, 0.3595], ["Si", 0.6613, 0.1458, 0.4866], ["Si", 0.7333, 0.9318, 0.3493], ["N", 0.2103, 0.4817, 0.7256], ["N", 0.903, 0.7454, 0.4374], ["N", 0.068, 0.1296, 0.8798], ["Si", 0.9694, 0.3754, 0.472], ["N", 0.172, 0.7812, 0.4507], ["Si", 0.7348, 0.6736, 0.4044], ["Si", 0.6178, 0.4072, 0.3358], ["Si", 0.8823, 0.1354, 0.547], ["N", 0.0552, 0.5514, 0.2638], ["Si", 0.3903, 0.4196, 0.5999], ["N", 0.061, 0.4692, 0.5224], ["Si", 0.592, 0.6372, 0.6329], ["Si", 0.9455, 0.5456, 0.8324], ["N", 0.6831, 0.1841, 0.7845], ["Si", 0.976, 0.8011, 0.5632], ["N", 0.5539, 0.6074, 0.412], ["Si", 0.1237, 0.5724, 0.7386], ["N", 0.5505, 0.6896, 0.5033], ["Si", 0.2179, 0.8078, 0.5121], ["N", 0.7929, 0.4573, 0.5688], ["N", 0.7477, 0.4307, 0.2964], ["Si", 0.1077, 0.3117, 0.7536], ["N", 0.756, 0.9713, 0.8378], ["Si", 0.4367, 0.2214, 0.2864], ["Si", 0.7023, 0.7975, 0.5398], ["N", 0.318, 0.2552, 0.5657], ["N", 0.3127, 0.5258, 0.3574], ["N", 0.7182, 0.7366, 0.7767], ["N", 0.5074, 0.96, 0.6146], ["Si", 0.1136, 0.9532, 0.6572], ["N", 0.8661, 0.8288, 0.862], ["Si", 0.485, 0.0037, 0.5514], ["Si", 0.0054, 0.0394, 0.5048], ["N", 0.2439, 0.4512, 0.8951], ["Si", 0.3723, 0.7703, 0.6263], ["N", 0.4313, 0.021, 0.712], ["N", 0.4631, 0.3949, 0.3051], ["N", 0.0228, 0.7944, 0.6235], ["Si", 0.8891, 0.5489, 0.2629], ["N", 0.3566, 0.363, 0.8397], ["Si", 0.2132, 0.5668, 0.5604], ["N", 0.3314, 0.6235, 0.8242], ["N", 0.7042, 0.502, 0.3884], ["Si", 0.6691, 0.3331, 0.7934], ["N", 0.8896, 0.4809, 0.4554], ["N", 0.7292, 0.957, 0.689], ["N", 0.4185, 0.5227, 0.6526], ["N", 0.3148, 0.7276, 0.5275], ["Si", 0.7066, 0.409, 0.4398], ["Si", 0.267, 0.8728, 0.7174], ["N", 0.5279, 0.2266, 0.344], ["H", 0.2268, 0.3692, 0.2357], ["H", 0.3506, 0.86, 0.2925], ["H", 0.9386, 0.7709, 0.306], ["H", 0.8753, 0.4567, 0.1826], ["H", 0.667, 0.0777, 0.9169], ["H", 0.2344, 0.4652, 0.9318], ["H", 0.7557, 0.3661, 0.8738], ["H", 0.5791, 0.1492, 0.8921]]}, "structure_after_r2scan": {"lattice_angstrom": [[10.97, 0.0, 0.0], [-5.485, 9.5, 0.0], [0.0, 0.0, 26.744]], "sites_fractional": [["W", 0.0706, 0.623, 0.0545], ["S", 0.7373, 0.2893, 0.9961], ["S", 0.7353, 0.2868, 0.1126], ["W", 0.2374, 0.9556, 0.0547], ["S", 0.9042, 0.6226, 0.9954], ["S", 0.9047, 0.6247, 0.1125], ["W", 0.0702, 0.1218, 0.055], ["S", 0.7366, 0.7887, 0.9962], ["S", 0.7387, 0.7892, 0.1136], ["W", 0.2374, 0.4553, 0.0555], ["S", 0.9036, 0.1213, 0.9962], ["S", 0.904, 0.1222, 0.1138], ["W", 0.4035, 0.7888, 0.0557], ["S", 0.0701, 0.4552, 0.9966], ["S", 0.0697, 0.4556, 0.1135], ["W", 0.4053, 0.2893, 0.0553], ["S", 0.0713, 0.9566, 0.9957], ["S", 0.0707, 0.9554, 0.1133], ["W", 0.5713, 0.6221, 0.0555], ["S", 0.238, 0.2882, 0.9971], ["S", 0.2375, 0.2882, 0.1139], ["W", 0.7374, 0.9551, 0.0552], ["S", 0.4055, 0.6237, 0.9976], ["S", 0.4042, 0.6219, 0.1143], ["W", 0.5698, 0.1215, 0.0547], ["S", 0.238, 0.7889, 0.9962], ["S", 0.2362, 0.7889, 0.1138], ["W", 0.7378, 0.4561, 0.0548], ["S", 0.404, 0.1227, 0.996], ["S", 0.4041, 0.1218, 0.1136], ["W", 0.9048, 0.79, 0.0541], ["S", 0.5709, 0.4562, 0.9963], ["S", 0.5722, 0.4555, 0.114], ["W", 0.9035, 0.288, 0.0548], ["S", 0.5698, 0.9536, 0.9969], ["S", 0.5708, 0.956, 0.1139], ["Si", 0.1204, 0.1052, 0.3294], ["Si", 0.3227, 0.3991, 0.3218], ["N", 0.397, 0.9785, 0.3778], ["Si", 0.948, 0.0173, 0.846], ["N", 0.8314, 0.4548, 0.2078], ["N", 0.0754, 0.213, 0.5292], ["N", 0.9932, 0.7173, 0.288], ["N", 0.482, 0.4771, 0.7496], ["Si", 0.6725, 0.0614, 0.8304], ["N", 0.3011, 0.0642, 0.6308], ["Si", 0.9153, 0.568, 0.7447], ["Si", 0.2759, 0.0851, 0.5686], ["Si", 0.1808, 0.5269, 0.8505], ["N", 0.602, 0.2575, 0.6426], ["Si", 0.6931, 0.9639, 0.6286], ["Si", 0.4869, 0.6856, 0.3767], ["N", 0.9949, 0.4898, 0.7766], ["N", 0.593, 0.8056, 0.3354], ["N", 0.049, 0.7098, 0.5267], ["Si", 0.2514, 0.3294, 0.5273], ["N", 0.2036, 0.3719, 0.2698], ["Si", 0.4234, 0.5473, 0.8588], ["N", 0.273, 0.8058, 0.6602], ["Si", 0.1829, 0.2737, 0.425], ["N", 0.7269, 0.0932, 0.3589], ["N", 0.8238, 0.857, 0.3851], ["N", 0.822, 0.7257, 0.5457], ["Si", 0.4128, 0.7722, 0.7833], ["N", 0.8484, 0.1163, 0.6108], ["Si", 0.1568, 0.4895, 0.3744], ["N", 0.1254, 0.3654, 0.816], ["Si", 0.5808, 0.1226, 0.3767], ["N", 0.9597, 0.6891, 0.793], ["N", 0.7809, 0.4403, 0.8453], ["N", 0.2283, 0.2328, 0.7535], ["N", 0.0024, 0.9826, 0.7867], ["Si", 0.6592, 0.5754, 0.7418], ["N", 0.6156, 0.1877, 0.543], ["N", 0.4225, 0.7553, 0.4243], ["Si", 0.1374, 0.6988, 0.3038], ["Si", 0.7108, 0.7954, 0.8485], ["Si", 0.195, 0.3, 0.8602], ["N", 0.2745, 0.1142, 0.2954], ["N", 0.0254, 0.3683, 0.3378], ["N", 0.5715, 0.9696, 0.4999], ["Si", 0.6833, 0.3033, 0.5899], ["Si", 0.9226, 0.1066, 0.6767], ["N", 0.1015, 0.3801, 0.4292], ["N", 0.0414, 0.0456, 0.6755], ["N", 0.079, 0.5814, 0.875], ["N", 0.2762, 0.8602, 0.2923], ["N", 0.5915, 0.5212, 0.5876], ["N", 0.6446, 0.4806, 0.4853], ["Si", 0.7153, 0.5452, 0.5441], ["Si", 0.2704, 0.9813, 0.3327], ["N", 0.4979, 0.7351, 0.7312], ["N", 0.9387, 0.0741, 0.3242], ["Si", 0.304, 0.8026, 0.4016], ["Si", 0.7371, 0.3119, 0.2494], ["N", 0.3047, 0.473, 0.5646], ["N", 0.8677, 0.2608, 0.2646], ["N", 0.3322, 0.3772, 0.4682], ["N", 0.6635, 0.126, 0.8876], ["N", 0.3351, 0.9788, 0.5397], ["N", 0.9802, 0.2289, 0.7195], ["N", 0.1745, 0.6595, 0.3651], ["N", 0.1104, 0.5867, 0.6018], ["N", 0.5073, 0.9468, 0.8017], ["N", 0.6506, 0.2304, 0.4342], ["Si", 0.8835, 0.2009, 0.3247], ["N", 0.5809, 0.665, 0.8775], ["Si", 0.9948, 0.9205, 0.4069], ["Si", 0.3938, 0.3183, 0.7822], ["N", 0.6604, 0.806, 0.6012], ["N", 0.7022, 0.6842, 0.6885], ["Si", 0.5246, 0.0965, 0.7691], ["Si", 0.0535, 0.3966, 0.2746], ["Si", 0.5152, 0.5292, 0.4668], ["N", 0.8477, 0.976, 0.5228], ["N", 0.2178, 0.2588, 0.3637], ["N", 0.5577, 0.2062, 0.2462], ["Si", 0.9124, 0.8079, 0.8022], ["N", 0.8536, 0.2272, 0.4993], ["Si", 0.4806, 0.7868, 0.4851], ["N", 0.1666, 0.9407, 0.7183], ["Si", 0.4015, 0.5524, 0.7143], ["N", 0.0722, 0.0807, 0.4433], ["Si", 0.4663, 0.0983, 0.6539], ["Si", 0.6808, 0.8098, 0.7233], ["Si", 0.1021, 0.6949, 0.6445], ["Si", 0.9896, 0.5388, 0.5552], ["N", 0.1002, 0.9836, 0.5455], ["N", 0.7352, 0.473, 0.7462], ["N", 0.025, 0.6051, 0.6958], ["Si", 0.0112, 0.6761, 0.4581], ["N", 0.2608, 0.7522, 0.7574], ["N", 0.4977, 0.2391, 0.7863], ["Si", 0.1128, 0.0594, 0.7382], ["N", 0.1117, 0.9568, 0.3592], ["Si", 0.6786, 0.1547, 0.4867], ["Si", 0.7536, 0.9398, 0.3491], ["N", 0.2261, 0.4907, 0.7251], ["N", 0.9216, 0.7535, 0.4368], ["N", 0.0732, 0.1446, 0.8799], ["Si", 0.9878, 0.3844, 0.4721], ["N", 0.1913, 0.7909, 0.4499], ["Si", 0.7537, 0.6825, 0.4044], ["Si", 0.6399, 0.4198, 0.3343], ["Si", 0.9004, 0.1456, 0.5473], ["N", 0.0757, 0.5587, 0.263], ["Si", 0.4103, 0.4285, 0.5991], ["N", 0.0797, 0.4782, 0.5224], ["Si", 0.6121, 0.6447, 0.6333], ["Si", 0.9603, 0.5559, 0.8324], ["N", 0.6986, 0.1931, 0.7864], ["Si", 0.9953, 0.8109, 0.5627], ["N", 0.5725, 0.6148, 0.4112], ["Si", 0.1384, 0.5812, 0.7382], ["N", 0.5705, 0.6996, 0.5023], ["Si", 0.2372, 0.8164, 0.5115], ["N", 0.8114, 0.4661, 0.5681], ["N", 0.7673, 0.444, 0.2937], ["Si", 0.125, 0.3216, 0.7526], ["N", 0.7677, 0.9777, 0.8389], ["Si", 0.4516, 0.2296, 0.2871], ["Si", 0.7211, 0.8064, 0.5399], ["N", 0.3365, 0.2645, 0.5653], ["N", 0.3312, 0.5348, 0.3571], ["N", 0.7318, 0.7447, 0.7779], ["N", 0.526, 0.9671, 0.6151], ["Si", 0.1311, 0.9636, 0.6574], ["N", 0.881, 0.8383, 0.8624], ["Si", 0.5029, 0.0102, 0.5519], ["Si", 0.0236, 0.0486, 0.5049], ["N", 0.258, 0.4621, 0.8957], ["Si", 0.3901, 0.7775, 0.6289], ["N", 0.4488, 0.0307, 0.7125], ["N", 0.4802, 0.4009, 0.3057], ["N", 0.0413, 0.8045, 0.6232], ["Si", 0.9119, 0.5575, 0.26], ["N", 0.3707, 0.3704, 0.8408], ["Si", 0.2325, 0.577, 0.5602], ["N", 0.3508, 0.6347, 0.825], ["N", 0.7252, 0.5117, 0.3871], ["Si", 0.6847, 0.3426, 0.7946], ["N", 0.9086, 0.49, 0.455], ["N", 0.7468, 0.9649, 0.6895], ["N", 0.4389, 0.5259, 0.6532], ["N", 0.3334, 0.735, 0.5257], ["Si", 0.7265, 0.4188, 0.4391], ["Si", 0.2835, 0.8825, 0.718], ["N", 0.5525, 0.2364, 0.3416], ["H", 0.246, 0.3784, 0.2354], ["H", 0.3719, 0.8667, 0.2952], ["H", 0.9551, 0.7749, 0.3034], ["H", 0.894, 0.4495, 0.1812], ["H", 0.6735, 0.0762, 0.9177], ["H", 0.2459, 0.4724, 0.9326], ["H", 0.7693, 0.3792, 0.8756], ["H", 0.5887, 0.1521, 0.8944]]}, "definitions": "The barrier for holes is the channel's valence edge less the insulator's, and that for electrons is the insulator's conduction edge less the channel's. By our own rule, the glass's valence edge passes over one filled level for every 20 anions, which in oxides usually puts it 0.2 to 0.7 eV under the highest, and with nitrogen can put it further. Its conduction edge passes over up to as many empty levels that are spread over fewer than ten atoms.", "run_times": ["r²SCAN and HSE06 on the channel in our DFT code, 2 runs (3 to 12 atoms): 22 to 28 s each on 16 vCPUs (AMD EPYC, Intel Xeon).", "melt, quench and vibrations of the glass with PET-MAD, 6 runs (133 atoms): 1,193 to 2,616 s each on 4 vCPUs (AMD EPYC, Intel Xeon).", "r²SCAN relaxation of the glass in our DFT code, 4 runs (133 atoms): 79 to 290 s each on 16 vCPUs (AMD EPYC, Intel Xeon).", "levels of the glass in our DFT code, once with HSE06 and twice with dielectric-dependent PBE0, 4 runs (133 atoms): 159 to 554 s each on 16 vCPUs (AMD EPYC).", "r²SCAN relaxation of the glass in our DFT code, with no result, 2 runs: 426 to 489 s each on 16 vCPUs (AMD EPYC, Intel Xeon).", "melt and quench of the film with PET-MAD, 16 runs (160 atoms): 2,621 to 3,256 s each on 4 vCPUs (AMD EPYC).", "relaxation of the sheet on the film with PET-MAD and D3, 16 runs (196 atoms): 550 to 832 s each on 4 vCPUs (AMD EPYC).", "r²SCAN+rVV10 relaxation of the stack in our DFT code, 16 runs (196 atoms): 64 to 168 s each on 16 vCPUs (AMD EPYC, Intel Xeon)."]}